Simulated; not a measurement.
{"formula": "ScNiBi", "space_group": "F-43m", "property": "point defect", "of": {"defect": "N on Bi's site"}, "method": {"name": "r²SCAN supercell at one k-point, searched from several starting structures in PBEsol, corrected for its size, and set against HSE06's band edges", "program": "VASP 6.6.1, with our DFT code for the band edges and the permittivity, and pydefect 0.10.1 for the correction", "known_error": "This sort of defect wasn't checked systematically, but donors' levels deeper than 0.1 eV were 0.4 eV from measured ones on average, and anion vacancies' 0.6 eV; formation energies were 0.5 eV off for Schottky and Frenkel pairs, nearly all in halides, and a like calculation of neutral oxygen vacancies was 0.8 eV off."}, "notes": ["N₂ is taken as no richer than at 1000 K and 1 bar, and all else is at 0 K.", "The remaining notes are on the crystal's structure and ground state.", "Without spin–orbit coupling, the gap in r²SCAN of a compound of Pb, Bi or Po can be far wider than the real one, as it is in PbTe and Bi₂Te₃."], "caution": "Some of these results are doubtful; see the notes after them.", "structure": {"cell": {"a": 6.21}, "sites": [["Sc", "4a", 0, 0, 0], ["Ni", "4c", 0.25, 0.25, 0.25], ["Bi", "4b", 0.5, 0.5, 0.5]], "relaxed_in": "r²SCAN", "starting_structure": "a calculated one from the Materials Project"}, "values": {"host_band_gap_eV": 0.26, "stable_charges": [0, -1, -2, -3], "further_charges_may_be_stable": true, "transition_levels": [{"charges": "0/-1", "above_valence_band_eV": null, "below_conduction_band_eV": null}, {"charges": "-1/-2", "above_valence_band_eV": 0.06, "below_conduction_band_eV": 0.2}, {"charges": "-2/-3", "above_valence_band_eV": 0.13, "below_conduction_band_eV": 0.13}], "formation_energy_with_fermi_level_at_valence_band_top_eV": {"0": null, "-1": 5.45, "-2": 5.51, "-3": 5.65, "-4": 6.06}, "formation_energy_with_fermi_level_in_mid_gap_eV": 5.25, "growth_for_these_energies": {"favours_the_defect": "most", "chemical_potentials_from_elements_at_0_K_eV": {"N": -2.25, "Bi": 0.0}, "in_equilibrium_with": ["elemental Ni", "solid ScN from the Materials Project"]}, "unpaired_electrons": {"-1": 1, "-2": 0, "-3": 1}}, "ground_state": {"method": "r²SCAN", "program": "our DFT code", "energy_above_hull_meV_per_atom": 0, "magnetic_order": "none"}, "notes_on_the_results": {"notes": ["Charges from +2 to −4 were calculated, in a supercell of 48 atoms whose images lie 10.8 Å apart. There, at one mean-value k-point, away from Γ, VASP relaxed 28 defect structures with PBEsol, and then, with r²SCAN, the best at each charge that the defect held. A relaxation stops, often at its first step in the second functional, once it is predicted to gain under 4 meV more in the first or 8 meV in the second, and that gain is counted. One that runs out of steps may have up to 50 meV left. The size correction (after Kumagai and Oba) uses a static permittivity of 24.", "Aligned by the mean electrostatic potential, HSE06's valence-band top lies 0.02 eV below r²SCAN's, and its conduction-band bottom level with r²SCAN's, whose gap is 0.24 eV with the supercell's settings. These values leave out spin–orbit coupling, which narrows the ground state's gap by 0.05 eV. Unless it is said below, a deep level stays put while those edges move, so its depth changes by that edge's shift.", "The level (0/−1) isn't given: a further hole may well be held like the one before it, but this method can't show how deeply. It isn't known whether the defect can turn positive. At a charge of −2 the hole has a wide orbital made of the band's own states, so that hole's energy is counted from the valence-band top, and moves with it from r²SCAN to HSE06.", "At a charge of −1, with one unpaired electron and 60% of the atoms' spin on five Sc and one N, it has 1 Ni at 1.95 Å and 3 Sc at 2.01 to 2.13 Å, where Bi had 4 Ni at 2.69 Å and 6 Sc at 3.10 Å (of which 3 Sc are now 3.49 to 4.16 Å away and 3 Ni are now 3.15 to 3.95 Å away), and lies 1.3 Å off the site, and one Sc atom has moved 1.2 Å towards the defect's site. At a charge of −2, it has 1 Ni at 1.93 Å and 4 Sc at 1.96 to 2.23 Å, where Bi had 4 Ni at 2.69 Å and 6 Sc at 3.10 Å (of which 2 Sc are now 4.10 Å away and 3 Ni are now 3.30 to 3.43 Å away), and lies 1.1 Å off the site, and one Sc atom has moved 2.2 Å towards the defect's site. At a charge of −3, with one unpaired electron, it has 1 Ni at 1.94 Å and 4 Sc at 1.96 to 2.23 Å, where Bi had 4 Ni at 2.69 Å and 6 Sc at 3.10 Å (of which 2 Sc are now 4.08 Å away and 3 Ni are now 3.30 to 3.44 Å away), and lies 1.2 Å off the site, and one Sc atom has moved 2.2 Å towards the defect's site.", "At a charge of 0 it or the atoms near it can rearrange, but the best such structure that was found misses being stable by 0.26 eV where it comes nearest: it has 3 Sc at 2.12 Å and 2 Ni at 2.62 Å, where Bi had 4 Ni at 2.69 Å and 6 Sc at 3.10 Å (of which 3 Sc are now 3.85 to 4.00 Å away and 2 Ni are now 2.90 to 3.94 Å away), and lies 1.1 Å off the site.", "This method has missed carriers that trap themselves on low-spin Co in its oxides, so it may miss one on Ni here, and a level near a band edge may in truth be deeper. That near the conduction-band bottom, and at so high a charge, (−1/−2) and (−2/−3) may not lie in the gap at all, given the error of the correction for the cell's size.", "Where this defect's charge is −1, −2, −3 or −4, an atom has left its site, or a carrier lies some way off, so the defect has no clear centre. The size correction's point charge is then put at whichever of several places, among the defect's parts, makes the correction largest. One point charge describes so extended a defect only roughly, so those energies and their levels are less sure.", "These further numbers aren't settled. By r²SCAN's own states, at 0, −1, −2, −3 and −4, (0/−1) lies 0.25 eV inside the valence band.", "These numbers aren't settled, and are only for information. With the Fermi level at the valence-band top, the formation energy came out at 5.43 eV or less at a charge of 0. A bound isn't a run's energy, but that of the next charge with a weakly bound carrier added.", "The size correction reaches 2.2 eV, so the energy at a charge of −4 is less sure. The charge −2 is stable by only 0.03 eV, which is within this method's error, so it may not be stable at all. An electron that might trap itself beside it wasn't sought. Only the nearest neighbours are listed, so longer bonds may be left out."]}, "run_times": {"this_property": ["Our DFT code, r²SCAN single point (3 atoms, 6×6×6 k-mesh): 5 s on 4 vCPUs (AMD EPYC).", "Our DFT code, HSE06 single point with band energies (3 atoms, 6×6×6 k-mesh, bands at 1 k-point): 13 s on 16 vCPUs (AMD EPYC).", "Our DFT code, r²SCAN single point with band energies (3 atoms, 7×7×7 k-mesh, bands at 4 k-points): 6 s on 4 vCPUs (AMD EPYC).", "Our DFT code, r²SCAN DFPT Γ-point phonons, permittivity and Born charges with their ground state (3 atoms, 7×7×7 k-mesh, further k-points of its own for the field's response): 20 s on 4 vCPUs (AMD EPYC).", "pydefect, finite-size charge corrections, 28 runs: 2 to 3 s each on 4 vCPUs, summing to 60 s.", "Its runs, timed or not, include those on the perfect crystal, and any on an element, but not those behind its hull of competing phases."]}}